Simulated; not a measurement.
{"formula": "Ru2HfSb", "space_group": "P4/mmm", "property": "Mössbauer parameters", "of": {"nucleus": "99Ru"}, "method": {"name": "r²SCAN", "program": "dft", "known_error": "In our tests its isomer shifts missed 11 measured ones by 0.06 mm/s on average, of a range of 1.9."}, "notes": ["The parameters are for atoms at rest. Velocities are for the γ ray of 89.4 keV. The coupling is eQVzz, for the excited level's tabulated quadrupole moment Q of +231 mb (Stone, IAEA, INDC(NDS)-0833, 2021).", "The isomer shift is against Ru metal, from the density at the nucleus by a straight line that is fitted to the measured shifts of 11 sites. Four of those are complex ions, which we calculated in salts of our own choice. We haven't compared this nucleus's calculated couplings with measured ones.", "Spin–orbit coupling is left out, which can move the gradients at and beside Hf and Sb. In our tests it moved some heavy elements' by next to nothing, and Bi's in Bi₂Se₃ by over half."], "caution": "The crystal's structure or ground state is in some doubt; see the notes after the results.", "structure": {"cell": {"a": 4.37, "c": 3.48}, "sites": [["Ru", "2e", 0, 0.5, 0.5], ["Hf", "1a", 0, 0, 0], ["Sb", "1c", 0.5, 0.5, 0]], "relaxed_in": "r²SCAN", "starting_structure": "a calculated one from the Alexandria database"}, "values": {"sites": {"Ru": {"isomer_shift_mm_per_s": -0.51, "quadrupole_coupling_mm_per_s": -0.23, "Vzz_1e21_V_per_m2": -2.97, "asymmetry": 0.66, "Vzz_axis": "at right angles to c"}}}, "ground_state": {"method": "r²SCAN", "program": "dft", "energy_above_hull_meV_per_atom": 105, "magnetic_order": "none"}, "notes_on_the_results": {"notes": ["By Löwdin's projections, Ru's d orbitals hold 7.58 electrons, and dxy + dx²−y² − (dxz + dyz)/2 − dz² is +0.05, with z along the axis of Vzz. These counts move charge from anions to cations, so they compare only between sites with like neighbours, and to about 0.03 electron. A positive imbalance makes Vzz more positive, but uneven p orbitals, which aren't counted, often outweigh it.", "The remaining notes are on the crystal's structure and ground state.", "Another structure of this formula, one built by analogy with a form of HfTc₂Sb, in space group I4/mmm, lies 8 meV per atom below the crystal."]}, "run_times": {"this_property": ["r²SCAN single point with electric field gradients (4 atoms, 14,904 k-points): 17 s on 16 vCPUs (AMD EPYC).", "r²SCAN single point with electric field gradients (4 atoms, 5,746 k-points): 23 s on 4 vCPUs (AMD EPYC).", "r²SCAN single point (4 atoms, 3,146 k-points): 20 s on 4 vCPUs (AMD EPYC).", "Together these used 7.4 vCPU-minutes."]}}